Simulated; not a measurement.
{"fragment": "SiH3CH3", "formula": "SiCH6", "face": "CoSi₂(110)", "about": "Part of a network of reactions for the thermal atomic layer deposition of CoSi2 on itself. The slab was cut from the crystal at rev-vdW-DF2's lattice (a = 5.349 Å), and is 7.6 Å thick, with its lowest 60% of atoms held and Co and Si outermost. In rev-vdW-DF2 its surface energy is 16% above that of the lowest face that was tried, (111), at chemical potentials midway between those of the film's equilibria with its two neighbouring solids. In rev-vdW-DF2's tests of this slab with Cl, CO and an adatom, a finer k-mesh than the energies' moved an energy of adsorption by up to 0.03 eV (1.8%), a wider cell (where the site was the same) by 0.02 eV (1.3%), and more held layers by 0.03 eV (1.8%), where the percentages are of those energies' mean size.", "method": "Plane-wave PAW DFT. rev-vdW-DF2 made the structures and vibrations, from starts that learned potentials proposed, and r²SCAN+rVV10, optB88-vdW and RPBE are single points on those structures. optB88-vdW is close kin to rev-vdW-DF2, so their agreement shows little, and RPBE has no dispersion, so it binds large fragments too weakly. A star marks what is adsorbed. Each fragment is alone in its cell on a clean face, where a film that grows is crowded and rough. Energies are electronic, with no zero-point energy unless they say so. The slab is Co30Si60, with its lowest 54 atoms held, in a cell of 1.21 nm² by 25 Å, with a dipole correction. Its k-mesh is 2×2 shifted for structures and 3×3 shifted for energies, which are extrapolated from a Gaussian smearing of 0.2 eV. Each energy had a search for lower electronic states. rev-vdW-DF2's also tested for a magnet, and the other methods have spin only where it found one. Free molecules and solids were relaxed in rev-vdW-DF2 too, in cells and meshes of their own, and each method has one cutoff for them and the slab. Atoms count as bonded within 1.22 times the sum of their covalent radii plus 0.1 Å, and hollows of different stacking aren't told apart. Wavenumbers are with the slab held still, so by the reduced mass the stretch of a bond to one of its atoms is too low, by up to about half where that atom is much the lighter.", "search": "The learned potential PET-MAD relaxed 40 starts, which were made by bringing the free molecule down onto the face, so a form that lies behind a barrier isn't among them. It then tried 16 changes to the lowest. Another learned potential relaxed 96 more starts. DFT relaxed 5 of the proposed structures.", "known_errors": ["Against 9 binding energies of H, O and small molecules on Ru, Rh and Ir, derived from measurements, the mean absolute error was 0.33 eV (29% of the mean size) in rev-vdW-DF2, 0.49 (43%) in r²SCAN+rVV10, 0.33 (29%) in optB88-vdW and 0.29 (25%) in RPBE. In rev-vdW-DF2, all of them were too strong. RPBE's error is mostly that of NH₃ and two alkanes, which it binds too weakly or not at all. In rev-vdW-DF2, 7 differences between them of over 0.2 eV (0.61 on average) were 25% off, and 100% had the right sign. So rev-vdW-DF2 missed our pass mark (0.2 eV and 25%, with differences under 50% off and 85% right in sign). Trends between faces are barely tested. No measured case had a halogen, a precursor or a large ligand, or was on Mo or a compound.", "A random 75 early fragments were searched again, about three times as hard and from another seed. In rev-vdW-DF2 that found a state over 0.1 eV lower (3% of a mean formation energy) in 6 of them, by at most 0.8 eV. The larger ones among them had had about 50 to 65 starts on PET-MAD, where later ones have 112."], "first_starts_that_became_something_else_on_PET-MAD": {"SiH2CH3* + H*": 30}, "adsorption_energy_eV": {"reaction": "SiH3CH3(g) → SiH3CH3*", "rev-vdW-DF2": -0.3, "r²SCAN+rVV10": -0.36, "optB88-vdW": -0.37, "RPBE": 0.16, "range": "0.53 eV, 178% of their mean size (0.07 eV without RPBE)", "signs": "differ, but only by RPBE's"}, "formation_energy_eV": {"reaction": "CH4(g) + SiH4(g) → SiH3CH3* + H2(g)", "rev-vdW-DF2": -0.06, "r²SCAN+rVV10": -0.1, "optB88-vdW": -0.12, "RPBE": 0.48, "range": "0.60 eV, 316% of their mean size (0.06 eV without RPBE)", "signs": "differ, but only by RPBE's"}, "desorption": {"about": "Whole, by detailed balance with an ideal gas, assuming that every collision sticks with no barrier, on 15 sites a nm². It may react sooner. The adsorbate's atoms vibrate harmonically on a rigid slab, with imaginary modes and those under 50 cm⁻¹ raised to that, which understates the entropy of what is loosely bound.", "°C": [200, 300, 400], "rev-vdW-DF2_zero_point_change_on_adsorbing_eV": 0.01, "free_energy_of_adsorption_at_10_Pa_eV": {"rev-vdW-DF2": [0.73, 0.93, 1.13], "r²SCAN+rVV10": [0.67, 0.87, 1.07], "optB88-vdW": [0.66, 0.86, 1.06]}, "log10_rate_constant_per_s": {"rev-vdW-DF2": [11.8, 12.2, 12.4], "r²SCAN+rVV10": [11.2, 11.7, 12.0], "optB88-vdW": [11.1, 11.6, 12.0], "range": [0.7, 0.6, 0.4]}, "unbound_at_this_structure_or_too_weakly_bound_for_a_rate_in": ["RPBE"]}, "in_rev-vdW-DF2": {"bonded": "no bond to the slab", "bonds_to_the_slab_Å": "none, and the nearest contact is 2.55 Å", "own_bonds_Å": {"C1–H2": 1.1, "C1–H3": 1.1, "C1–H4": 1.1, "C1–Si5": 1.88, "Si5–H6": 1.5, "Si5–H7": 1.49, "Si5–H8": 1.5}, "bader_charge_e": -0.03, "bader_charges_e": {"C1": -0.72, "H2": -0.0, "H3": 0.02, "H4": 0.02, "Si5": 2.66, "H6": -0.67, "H7": -0.66, "H8": -0.67}, "work_function_eV": {"clean": 5.09, "with_it": 4.92}, "largest_move_of_a_slab_atom_Å": 0.11, "wavenumbers_cm-1": "31 37 50 56 75 111 215 499 504 683 839 848 899 912 924 1239 1388 1398 2118 2125 2156 2892 2985 3024", "structure_Å": "C1 0.00 0.00 3.56; H2 0.41 0.13 2.54; H3 0.06 0.97 4.06; H4 0.65 -0.71 4.08; Si5 -1.77 -0.62 3.50; H6 -1.86 -1.93 2.78; H7 -2.31 -0.80 4.88; H8 -2.65 0.35 2.76"}, "doubts": ["Some of these results are doubtful; see the notes after them."], "notes_on_the_results": {"doubts": ["In DFT 2 of its 5 starts didn't stay whole, and the lowest of those became SiH2CH3* + H*, so this minimum may be a high and short-lived one, whose energy is no guide to how strongly the face binds it."]}, "run_times": ["a search for a fragment's poses with the learned potential PET-MAD (98 atoms): 558 s on 16 vCPUs (Intel Xeon).", "relaxations with a learned potential, and not DFT (98 atoms): 13 s on one shared H100.", "rev-vdW-DF2 relaxation of a slab, 6 runs (90 to 98 atoms): 25 to 516 s each on 16 vCPUs (AMD EPYC, Intel Xeon).", "rev-vdW-DF2 single point on a slab, with a search for lower electronic states, 3 runs (90 to 98 atoms): 59 to 933 s each on 16 vCPUs (AMD EPYC, Intel Xeon).", "r²SCAN+rVV10 single point on a slab, with a search for lower electronic states, 2 runs (90 to 98 atoms): 132 to 196 s each on 16 vCPUs (AMD EPYC).", "optB88-vdW single point on a slab, with a search for lower electronic states, 2 runs (90 to 98 atoms): 50 to 154 s each on 16 vCPUs (AMD EPYC, Intel Xeon).", "RPBE single point on a slab, with a search for lower electronic states, 2 runs (90 to 98 atoms): 37 to 38 s each on 16 vCPUs (AMD EPYC).", "rev-vdW-DF2 force constants of an adsorbate by finite differences in the DFT code, 2 runs (98 atoms): 549 to 995 s each on 16 vCPUs (Intel Xeon)."]}